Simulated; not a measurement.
{"formula": "Ca3Rh8In", "space_group": "R3m", "property": "Bader charges", "method": {"name": "r²SCAN, with Bader's analysis of the density", "program": "our DFT code", "known_error": "In our tests on over 100 crystals, our DFT code's and VASP's mean charges of an element differed by 0.01 e in the median, and by about 0.3 e at most, in perchlorates, where our DFT code's match a calculation with all the electrons."}, "notes": ["Sites are numbered by element in the order of the structure's list, and are given only where an element's atoms differ by 0.05 e or more.", "A Bader charge is not an oxidation state: in a salt it's usually smaller, and in an alloy it also counts how the atoms share the space.", "Our own script averages the atoms' charges, and gives any maximum of the density on a bond between two like atoms of a non-metal or metalloid to those atoms.", "Electrons between the atoms, as in an electride, count as an atom's unless the density has a maximum there."], "values": {"mean_charges_e": {"Ca": 1.34, "Rh": -0.58, "In": 0.62}, "charges_of_unlike_sites_e": {"Rh1": -0.48, "Rh2": -0.68, "Rh3": -0.55, "Rh4": -0.61}, "mean_basin_volumes_Å3": {"Ca": 12.3, "Rh": 18.9, "In": 18.2}}, "structure": {"cell": {"a": 5.27, "c": 25.792}, "sites": [["Ca", "3a", 0, 0, 0], ["Ca", "3a", 0, 0, 0.1257], ["Ca", "3a", 0, 0, 0.5014], ["Rh", "3a", 0, 0, 0.3129], ["Rh", "3a", 0, 0, 0.8128], ["Rh", "9b", 0.1658, 0.8342, 0.8979], ["Rh", "9b", 0.1676, 0.8324, 0.3949], ["In", "3a", 0, 0, 0.6259]], "relaxed_in": "r²SCAN", "starting_structure": "a calculated one from the Alexandria database"}, "ground_state": {"method": "r²SCAN", "program": "our DFT code", "energy_above_hull_meV_per_atom": 45, "magnetic_order": "none"}, "run_times": {"this_property": ["Our DFT code, r²SCAN single point with Bader charges (12 atoms, 500 k-points): 50 s on 4 vCPUs (AMD EPYC)."]}}